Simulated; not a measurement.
{"formula": "La3NiInS7", "space_group": "P6_3", "property": "phonon spectrum", "method": {"name": "harmonic phonons by finite displacements in r²SCAN", "program": "The DFT code for the forces and phonopy 4.13 for the interpolation, with our own scripts for the force constants and sums", "known_error": "In our tests of r²SCAN on magnetic insulators, mostly with a U, the highest optical frequency at Γ, without any longitudinal shift, was typically 1% from the measured one and at worst 35% (17 crystals), and the entropy, which lacks the spins' part, up to 22% too low (4)."}, "notes": ["The force constants are from frozen waves at 4 distinct wavevectors, on a superlattice that is at least 12 Å across.", "The LO–TO splitting is from Born charges and ε∞ found by perturbation theory with PBEsol+U, on the crystal as relaxed in PBEsol+U, with a U of 6.2 eV on Ni, so the longitudinal modes and the highest frequency are less sure than the rest.", "The optical frequencies at Γ are without the shift of the longitudinal modes.", "The sums over the modes are given whether or not the crystal survives to each temperature, and leave out anharmonicity, thermal expansion and the spins' part.", "An instability between the calculated wavevectors could be missed, as could a weak one to a uniform strain.", "The Debye temperature is that of a Debye spectrum with the same mean frequency, and can lie far from the usual one, which rests on the sound waves.", "The dispersion's lines are in the reciprocal axes of the conventional cell, and run from Γ up to the wave that doubles the primitive cell. A point with * is interpolated, which is least sure for the lowest branches, and can make a real mode imaginary. At ζ = 0 the longitudinal modes have their shift for that direction.", "The remaining notes are on the crystal's structure and ground state.", "r²SCAN can choose the wrong magnetic order, or give one to a crystal that really has none."], "caution": "The crystal's structure or ground state is in some doubt; see the notes after the results.", "values": {"has_imaginary_modes": false, "highest_frequency_cm-1": 365, "optical_frequencies_at_gamma_cm-1": [43, 68, 68, 70, 70, 71, 71, 75, 78, 80, 83, 83, 91, 91, 98, 98, 105, 105, 122, 125, 125, 130, 130, 131, 136, 156, 158, 164, 168, 171, 171, 172, 172, 178, 180, 180, 183, 183, 199, 204, 204, 206, 206, 217, 217, 221, 221, 223, 229, 230, 233, 233, 244, 244, 249, 266, 267, 283, 283, 287, 287, 313, 313, 321, 321, 323, 327, 355, 355], "highest_longitudinal_frequency_at_gamma_cm-1": 365, "frequencies_at_zone_boundary_cm-1": {"M": [34, 40, 41, 45, 61, 64, 64, 69, 73, 75, 77, 80, 82, 86, 87, 88, 94, 95, 100, 101, 109, 116, 124, 128, 129, 130, 139, 144, 144, 155, 161, 162, 166, 174, 174, 176, 177, 178, 181, 185, 196, 196, 203, 204, 209, 211, 213, 214, 220, 226, 228, 228, 230, 234, 236, 244, 249, 265, 266, 278, 286, 286, 287, 295, 313, 321, 322, 323, 328, 329, 355, 355], "L": [45, 45, 53, 53, 64, 64, 66, 66, 74, 74, 76, 76, 82, 82, 90, 90, 105, 105, 107, 107, 112, 112, 115, 115, 123, 123, 130, 130, 154, 154, 163, 163, 174, 174, 178, 178, 184, 184, 191, 191, 194, 194, 196, 196, 202, 202, 216, 216, 219, 219, 229, 229, 233, 233, 241, 241, 247, 247, 267, 267, 286, 286, 290, 290, 315, 315, 318, 318, 326, 326, 360, 360], "A": [52, 52, 52, 52, 57, 57, 58, 58, 62, 62, 82, 82, 86, 86, 87, 87, 100, 100, 108, 108, 111, 111, 119, 119, 126, 126, 127, 127, 158, 158, 165, 165, 174, 174, 175, 175, 185, 185, 192, 192, 195, 195, 198, 198, 204, 204, 216, 216, 218, 218, 232, 232, 238, 238, 239, 239, 246, 246, 266, 266, 284, 284, 288, 288, 314, 314, 318, 318, 325, 325, 361, 361]}, "dispersion_cm-1": {"(ζ, 0, 0)": {"ζ = 0": [0, 0, 0, 43, 68, 68, 70, 70, 71, 71, 75, 78, 80, 83, 83, 91, 91, 98, 99, 105, 105, 122, 125, 128, 130, 130, 131, 136, 156, 158, 164, 168, 171, 172, 172, 173, 178, 180, 183, 183, 196, 199, 204, 204, 206, 214, 217, 217, 221, 223, 227, 229, 230, 233, 233, 244, 249, 266, 267, 273, 283, 283, 287, 299, 313, 321, 321, 323, 326, 327, 355, 355], "ζ = 1/4*": [22, 24, 36, 49, 60, 63, 67, 68, 71, 74, 76, 78, 82, 84, 87, 90, 92, 97, 99, 104, 105, 123, 125, 125, 129, 130, 135, 137, 154, 156, 163, 163, 168, 172, 174, 175, 178, 179, 182, 184, 196, 197, 203, 204, 209, 212, 214, 216, 220, 225, 227, 229, 230, 233, 235, 244, 249, 266, 266, 276, 284, 285, 287, 297, 313, 321, 322, 323, 327, 328, 355, 355], "ζ = 1/2": [34, 40, 41, 45, 61, 64, 64, 69, 73, 75, 77, 80, 82, 86, 87, 88, 94, 95, 100, 101, 109, 116, 124, 128, 129, 130, 139, 144, 144, 155, 161, 162, 166, 174, 174, 176, 177, 178, 181, 185, 196, 196, 203, 204, 209, 211, 213, 214, 220, 226, 228, 228, 230, 234, 236, 244, 249, 265, 266, 278, 286, 286, 287, 295, 313, 321, 322, 323, 328, 329, 355, 355]}, "(ζ, ζ, 0)": {"ζ = 0": [0, 0, 0, 43, 68, 68, 70, 70, 71, 71, 75, 78, 80, 83, 83, 91, 91, 98, 99, 105, 105, 122, 125, 128, 130, 130, 131, 136, 156, 158, 164, 168, 171, 172, 172, 173, 178, 180, 183, 183, 196, 199, 204, 204, 206, 214, 217, 217, 221, 223, 227, 229, 230, 233, 233, 244, 249, 266, 267, 273, 283, 283, 287, 299, 313, 321, 321, 323, 326, 327, 355, 355], "ζ = 1/3*": [36, 44, 47, 47, 58, 58, 65, 65, 68, 78, 79, 79, 86, 87, 89, 89, 90, 97, 97, 106, 109, 109, 127, 127, 132, 135, 135, 142, 142, 154, 161, 161, 166, 174, 174, 176, 177, 177, 183, 183, 194, 200, 200, 206, 207, 207, 214, 214, 219, 227, 228, 229, 229, 233, 242, 242, 248, 263, 266, 278, 286, 286, 291, 291, 313, 322, 322, 323, 329, 329, 355, 355], "ζ = 1/2": [34, 40, 41, 45, 61, 64, 64, 69, 73, 75, 77, 80, 82, 86, 87, 88, 94, 95, 100, 101, 109, 116, 124, 128, 129, 130, 139, 144, 144, 155, 161, 162, 166, 174, 174, 176, 177, 178, 181, 185, 196, 196, 203, 204, 209, 211, 213, 214, 220, 226, 228, 228, 230, 234, 236, 244, 249, 265, 266, 278, 286, 286, 287, 295, 313, 321, 322, 323, 328, 329, 355, 355]}, "(0, 0, ζ)": {"ζ = 0": [0, 0, 0, 44, 68, 68, 70, 70, 71, 71, 75, 79, 80, 83, 83, 91, 91, 98, 98, 105, 105, 124, 125, 125, 130, 130, 131, 136, 156, 159, 168, 171, 171, 172, 172, 174, 180, 180, 183, 183, 188, 204, 204, 206, 206, 217, 217, 221, 221, 223, 228, 230, 233, 233, 244, 244, 244, 249, 267, 274, 283, 283, 287, 287, 313, 313, 321, 321, 324, 327, 355, 365], "ζ = 1/4*": [30, 31, 50, 56, 58, 60, 61, 64, 68, 72, 72, 77, 83, 85, 86, 89, 92, 100, 106, 108, 109, 115, 122, 124, 125, 129, 130, 138, 155, 157, 163, 169, 171, 173, 174, 174, 183, 186, 186, 186, 195, 199, 200, 201, 204, 213, 215, 216, 219, 224, 232, 233, 234, 236, 237, 244, 246, 247, 267, 270, 283, 286, 287, 287, 312, 316, 318, 320, 324, 326, 357, 364], "ζ = 1/2": [52, 52, 52, 52, 57, 57, 58, 58, 62, 62, 82, 82, 86, 86, 87, 87, 100, 100, 108, 108, 111, 111, 119, 119, 126, 126, 127, 127, 158, 158, 165, 165, 174, 174, 175, 175, 185, 185, 192, 192, 195, 195, 198, 198, 204, 204, 216, 216, 218, 218, 232, 232, 238, 238, 239, 239, 246, 246, 266, 266, 284, 284, 288, 288, 314, 314, 318, 318, 325, 325, 361, 361]}}, "density_of_states": {"bin_width_cm-1": 20, "percent_of_modes": [0, 1, 5, 9, 9, 6, 7, 3, 9, 8, 9, 8, 3, 3, 6, 4, 5, 2, 1]}, "mean_frequency_cm-1": 178, "mean_frequency_by_element_cm-1": {"La": 104, "Ni": 138, "In": 131, "S": 223}, "debye_temperature_of_the_mean_frequency_K": 342, "widest_gap_cm-1": 26, "branch_groups": [{"branches": 64, "range_cm-1": [0, 299], "kinetic_energy_percent": {"S": 55, "La": 28}}, {"branches": 6, "range_cm-1": [312, 329], "kinetic_energy_percent": {"S": 88, "In": 11}}, {"branches": 2, "range_cm-1": [355, 365], "kinetic_energy_percent": {"S": 86, "In": 14}}], "zero_point_energy_meV_per_atom": 33.2, "vibrational_free_energy_meV_per_atom": {"50 K": 33, "100 K": 29, "200 K": 10, "298 K": -20, "600 K": -153, "1000 K": -388}, "vibrational_entropy_J_per_K_mol_atoms": {"50 K": 3.9, "100 K": 11.5, "200 K": 24.3, "298 K": 33.2, "600 K": 50.0, "1000 K": 62.6}, "isochoric_heat_capacity_J_per_K_mol_atoms": {"50 K": 7.1, "100 K": 15.0, "200 K": 21.3, "298 K": 23.2, "600 K": 24.5, "1000 K": 24.8}, "isochoric_specific_heat_at_298_K_J_per_g_K": 0.341, "mean_on_site_force_constant_N_per_m": {"La": 112, "Ni": 73, "In": 179, "S": 104}, "rms_displacement_along_one_axis_at_298_K_Å": {"La": 0.098, "Ni": 0.101, "In": 0.104, "S": 0.101}, "rms_displacement_along_one_axis_at_0_K_Å": {"La": 0.038, "Ni": 0.049, "In": 0.041, "S": 0.053}, "rms_displacement_by_axis_at_298_K_Å": {"La": {"c": 0.103, "perpendicular to c": 0.095}, "Ni": {"c": 0.106, "perpendicular to c": 0.098}, "In": {"c": 0.085, "perpendicular to c": 0.112}, "S": {"c": 0.101, "perpendicular to c": 0.101}}}, "structure": {"cell": {"a": 10.111, "c": 6.391}, "sites": [["La", "6c", 0.1541, 0.3734, 0], ["Ni", "2a", 0, 0, 0.3247], ["In", "2b", "1/3", "2/3", 0.4296], ["S", "2b", "1/3", "2/3", 0.806], ["S", "6c", 0.0809, 0.5642, 0.2648], ["S", "6c", 0.0939, 0.2203, 0.5874]], "relaxed_in": "r²SCAN", "starting_structure": "a measured one from the Crystallography Open Database"}, "ground_state": {"method": "r²SCAN", "program": "dft", "energy_above_hull_meV_per_atom": 8, "magnetic_order": "antiferromagnetic"}, "notes_on_the_results": {"notes": ["The zone's boundary is listed only where a wave doubles the cell. The softest mode there has 65% of its kinetic energy on La, 19% on S and 16% on In, and moves the atoms mostly perpendicular to c. La moves furthest.", "The forces are those of its calculated antiferromagnetic order at 0 K.", "The remaining notes are on the crystal's structure and ground state.", "Without a U, the gap in r²SCAN of a compound with moments on an open d shell can be several times too narrow."]}, "run_times": {"this_property": ["r²SCAN single point, 109 runs (spin-polarised): from 55 s (24 atoms, 72 k-points) to 4.4 min (48 atoms, 36 k-points) on 16 vCPUs (AMD EPYC), summing to 4.2 h.", "PBEsol+U single point (24 atoms, 36 k-points, spin-polarised): 54 s on 4 vCPUs (AMD EPYC).", "PBEsol+U single point (24 atoms, 96 k-points, spin-polarised): 42 s on 16 vCPUs (AMD EPYC).", "PBEsol+U relaxation (24 atoms, 36 k-points, spin-polarised, 6 steps): 46 s on 16 vCPUs (AMD EPYC).", "PBEsol+U single point with band energies, 2 runs (24 atoms, 96 k-points, spin-polarised): 56 s (bands at 32 k-points) and 63 s (bands at 35 k-points) on 16 vCPUs (AMD EPYC).", "PBEsol+U DFPT permittivity and Born charges with their ground state (24 atoms, 45 k-points, 288-point k-mesh for the field's response in a reduced basis, spin-polarised): 22 min on 32 vCPUs (Intel Xeon).", "phonopy, phonon spectrum and thermal properties from given force constants (24 atoms): 5 s on 4 vCPUs (AMD EPYC).", "phonopy, phonon density of states from given force constants (24 atoms): 2 s on 4 vCPUs (AMD EPYC).", "phonopy, phonon dispersion from given force constants (24 atoms): 1 s on 4 vCPUs (AMD EPYC).", "Together these used 80 vCPU-hours."]}}